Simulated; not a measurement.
{"formula": "KTcF5", "space_group": "C2/c", "property": "electric field gradients and quadrupole couplings", "method": {"name": "r²SCAN", "program": "dft", "known_error": "In our tests on 74 crystals, none a known magnet or with a U, 83 quadrupole couplings lay typically 10% from the measured ones, but small ones can be far off, and in four salts with nearly degenerate d orbitals Fe's Mössbauer splittings were mostly 1.6 to 3 times too large."}, "notes": ["The gradients are for atoms at rest. Vzz is the tensor's principal value of largest size. A coupling is the size of eQVzz/h, for the isotope's tabulated quadrupole moment Q (Stone, IAEA, INDC(NDS)-0833, 2021). A site's number counts its element's sites in the structure's order.", "The gradients are those of the magnetic state, whose order, uneven filling of the orbitals or slight distortion can give a site a gradient or an asymmetry that the structure's symmetry forbids. Where it makes a site's atoms differ, the largest is given. An NQR line leaves out the hyperfine field of that order, which would split it.", "The remaining notes are on the crystal's structure and ground state.", "r²SCAN can choose the wrong magnetic order, or give one to a crystal that really has none."], "caution": "The crystal's structure or ground state is in some doubt; see the notes after the results.", "structure": {"cell": {"a": 9.744, "b": 7.329, "c": 7.87, "beta": 113.1}, "sites": [["K", "4e", 0, 0.469, 0.25], ["Tc", "4a", 0, 0, 0], ["F", "4e", 0, 0.0509, 0.25], ["F", "8f", 0.0149, 0.2595, 0.9747], ["F", "8f", 0.2121, 0.0206, 0.6061]], "relaxed_in": "r²SCAN", "starting_structure": "a calculated one from the Alexandria database"}, "values": {"sites": {"K": {"Vzz_1e21_V_per_m2": -1.01, "asymmetry": 0.03, "Vzz_axis": "towards a neighbouring F", "isotope": "39K", "quadrupole_coupling_size_MHz": 1.47, "highest_NQR_line_MHz": 0.736}, "Tc": {"Vzz_1e21_V_per_m2": 18.6, "asymmetry": 0.3, "isotope": "99Tc", "quadrupole_coupling_size_MHz": 58.0, "highest_NQR_line_MHz": 9.6}, "F1": {"Vzz_1e21_V_per_m2": 16.4, "asymmetry": 0.18}, "F2": {"Vzz_1e21_V_per_m2": 10.9, "asymmetry": 0.29}, "F3": {"Vzz_1e21_V_per_m2": 10.9, "asymmetry": 0.18}}}, "ground_state": {"method": "r²SCAN", "program": "dft", "energy_above_hull_meV_per_atom": 18, "magnetic_order": "antiferromagnetic"}, "notes_on_the_results": {"notes": ["The remaining notes are on the crystal's structure and ground state.", "Without a U, the gap in r²SCAN of a compound with moments on an open d shell can be several times too narrow."]}, "run_times": {"this_property": ["r²SCAN single point with electric field gradients (14 atoms, 144 k-points, spin-polarised): 35 s on 16 vCPUs (Intel Xeon)."]}}